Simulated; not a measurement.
{"formula": "BiGaCrO6", "space_group": "P4_2nm", "property": "orbital make-up of the electronic states", "method": {"name": "r²SCAN, with Löwdin's projections of the states", "program": "our DFT code", "known_error": "In our tests on 61 crystals, our DFT code and VASP agreed within 0.05 eV on a centre and 1 point on a share nine times in ten, but another choice of orbitals often changes a share by 10 to 60% of itself, and typically moves a centre by 0.1 eV, or by 0.3 for an early metal's d and 0.7 for a metal's p."}, "notes": ["Our DFT code projects the states on free atoms' orbitals, made orthogonal by Löwdin's method, and our own script averages over energy, so counts and shares are approximate.", "A shell's centre is the mean energy of the middle 80% of its filled states, over all its element's atoms, and its marks are the means around their 10% and 90% points. Its count includes its share of the bonds, so a formally empty shell has one too.", "What a shell has below the lowest energy that is counted, as in the 2s bands of N, O and F, is left out, so its count can be short.", "Energies are from the valence-band top, and states are counted down to −12 eV, or −17 for Bi 6s and Ga 4s. A shell may have gaps between its marks, so its centre is a mean and needn't be a level. Weight in a distant band can pull a mark far out, and the centre too.", "The shares of the highest filled and the lowest empty state are means over any states that are degenerate with them. Those within 0.3 eV can differ, since a flatter band nearby can outweigh that state.", "The rest of the states lies in shells that aren't named, such as most elements' outer s, or in no orbital, as between the atoms. Most metals' empty p shells aren't projected on, so their neighbours' counts and shares take in part of that weight.", "These states are calculated without spin–orbit coupling, which would split Bi 6p.", "The remaining notes are on the crystal's structure and ground state.", "r²SCAN can choose the wrong magnetic order, or give one to a crystal that really has none."], "caution": "The crystal's structure or ground state is in some doubt; see the notes after the results.", "structure": {"cell": {"a": 4.605, "c": 9.289}, "sites": [["Bi", "2a", 0, 0, 0], ["Ga", "2a", 0, 0, 0.3336], ["Cr", "2a", 0, 0, 0.668], ["O", "4c", 0.1806, 0.1806, 0.5037], ["O", "4c", 0.1982, 0.1982, 0.8202], ["O", "4c", 0.209, 0.209, 0.1752]], "relaxed_in": "r²SCAN", "starting_structure": "a calculated one from the Alexandria database"}, "values": {"filled_shells": {"Bi 6s": {"electrons_per_atom": 1.0, "centre_eV": -9.49, "lower_mark_eV": -9.9, "upper_mark_eV": -5.5}, "Bi 6p": {"electrons_per_atom": 1.1, "centre_eV": -4.78, "lower_mark_eV": -6.4, "upper_mark_eV": -2.2}, "Ga 4s": {"electrons_per_atom": 0.5, "centre_eV": -6.43, "lower_mark_eV": -7.7, "upper_mark_eV": -3.8}, "Ga 4p": {"electrons_per_atom": 0.7, "centre_eV": -4.37, "lower_mark_eV": -6.0, "upper_mark_eV": -2.1}, "Cr 3d": {"electrons_per_atom": 3.9, "centre_eV": -2.95, "lower_mark_eV": -5.6, "upper_mark_eV": -0.3}, "O 2p": {"electrons_per_atom": 4.9, "centre_eV": -3.06, "lower_mark_eV": -6.0, "upper_mark_eV": -1.1}}, "shares_within_0.3_eV_of_the_valence_band_top_percent": {"Cr 3d": 50, "O 2p": 44, "Bi 6p": 1, "Ga 4p": 1, "the rest": 3}, "shares_within_0.3_eV_of_the_conduction_band_bottom_percent": {"Cr 3d": 60, "O 2p": 35, "Ga 4p": 1, "Bi 6p": 1, "the rest": 4}, "shares_of_the_highest_filled_state_percent": {"Cr 3d": 52, "O 2p": 43, "Bi 6p": 1, "Ga 4p": 1, "the rest": 3}, "shares_of_the_lowest_empty_state_percent": {"Cr 3d": 63, "O 2p": 30, "Ga 4p": 1, "Bi 6p": 1, "the rest": 4}}, "ground_state": {"method": "r²SCAN", "program": "our DFT code", "energy_above_hull_meV_per_atom": 157, "magnetic_order": "antiferromagnetic"}, "notes_on_the_results": {"notes": ["The remaining notes are on the crystal's structure and ground state.", "The ground state's band edges weren't searched for again with spin–orbit coupling, so its gap with that may be too wide.", "Without a U, the gap in r²SCAN of a compound with moments on an open d shell can be several times too narrow."]}, "run_times": {"this_property": ["Our DFT code, r²SCAN single point with density of states (36 atoms, 5×5×5 k-mesh, 9×9×9 k-mesh for the density of states, spin-polarised): 3.6 min on 16 vCPUs (AMD EPYC)."]}}